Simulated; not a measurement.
{"formula": "KNiCl3", "space_group": "P6_3cm", "property": "refractive index and optical absorption", "method": {"name": "r²SCAN+U by independent particles, moved to HSE06's gap, without excitons, local fields, phonons or spin–orbit coupling", "program": "dft", "known_error": "We have no test on magnets, and in our tests on 54 other crystals with direct gaps over 1.2 eV, it missed the refractive index measured below the gap by 3% on average."}, "notes": ["In a magnet one shift for all transitions is crude, and those within an ion's own shell, which colour many such crystals, are missing.", "The onsets share the error of HSE06's gap. In our tests on 44 magnetic insulators of 3d metals, HSE06 missed the measured gap, mostly an edge of absorption, by 0.7 eV on average, and was usually too wide.", "The remaining notes are on the crystal's structure and ground state.", "In our tests on five chlorides and bromides, the gap in r²SCAN with a U was up to 1.5 eV too narrow.", "r²SCAN+U can choose the wrong magnetic order, or give one to a crystal that really has none."], "caution": "The crystal's structure or ground state is in some doubt; see the notes after the results.", "values": {"refractive_index_at_long_wavelengths": 1.73, "electronic_permittivity": 3.01, "refractive_index_at_589_nm": 1.76, "refractive_index_at_589_nm_by_polarisation": {"across c": 1.75, "along c": 1.79}, "birefringence_at_long_wavelengths": 0.039, "birefringence_at_589_nm": 0.043, "abbe_number": 35, "onset_of_direct_absorption_at_1_per_μm_eV": 4.53, "onset_above_band_gap_eV": 0.06, "onset_of_direct_absorption_at_10_per_μm_eV": 4.71, "direct_absorption_at_589_nm_per_μm": 0, "efficiency_of_an_ideal_solar_cell_0.5_μm_thick_by_direct_absorption_percent": 0.0}, "structure": {"cell": {"a": 11.813, "c": 5.988}, "sites": [["K", "6c", 0.3355, 0, 0], ["Ni", "2a", 0, 0, 0.1587], ["Ni", "4b", "1/3", "2/3", 0.3157], ["Cl", "6c", 0.1604, 0, 0.4058], ["Cl", "12d", 0.1737, 0.5056, 0.5677]], "relaxed_in": "r²SCAN+U (U = 2.4 eV on Ni)", "starting_structure": "a measured one from the Crystallography Open Database"}, "ground_state": {"method": "r²SCAN+U", "program": "dft", "energy_above_hull_meV_per_atom": 0, "magnetic_order": "antiferromagnetic"}, "notes_on_the_results": {"notes": ["Every transition is moved up by 1.06 eV, which makes the least direct gap 4.50 eV, as in HSE06. The band gap in HSE06 is 4.47 eV, and without phonons nothing is absorbed between the two.", "The transition across r²SCAN+U's least direct gap, at M, is forbidden or nearly so: its Kane energy 2|p|²/m is under 0.01 eV. The first transition at that point whose mean Kane energy is 1 eV or more lies 2.55 eV higher.", "The polarisations' onsets lie close together: their spread, from where one reaches 1 per μm to where all do, is 0.02 eV.", "Up to 11 eV, the mean ε₂, smoothed by 0.1 eV, has 6 peaks, of which the lowest in energy and the most prominent are 0.60 at 4.7 eV, 2.0 at 5.3 eV, 1.8 at 6.7 eV and 4.3 at 10.3 eV.", "The remaining notes are on the crystal's structure and ground state.", "In rougher runs, whose k-points may differ, another magnetic order lies only 2.3 meV per Ni above the one that is given, and has a gap in r²SCAN+U that is about 0.3 eV narrower."]}, "run_times": {"this_property": ["HSE06 single point (30 atoms, 16 k-points, spin-polarised): 82 s on 32 vCPUs (AMD EPYC).", "r²SCAN+U single point with independent-particle optics, 2 runs (30 atoms, 112 k-points, spin-polarised): 2.8 min (1 k-point for the optics, 89 empty bands) and 91 min (163 empty bands, k·p interpolation between the k-points) on 16 vCPUs (AMD EPYC).", "Together these used 26 vCPU-hours."]}}